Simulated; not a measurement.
{"formula": "CaReO4Cl·2H2O", "space_group": "Cmcm", "property": "electronic permittivity and Born charges", "method": {"name": "HSE06 perturbation theory, with the ions held, on the structure from r²SCAN", "program": "dft", "known_error": "In our tests of HSE06 on 19 crystals without moments, the electronic permittivity was typically 2% from the measured one, and at worst 35% too low, but no tested crystal was molecular or hydrogen-bonded."}, "notes": ["The indices and the reflectance, at normal incidence, hold well below the gap and above the vibrations, and the polarisability is by Clausius and Mossotti's relation. A single permittivity is a mean over directions, and the single index and the reflectance follow from the mean electronic permittivity. The principal indices are listed lowest first, and the birefringence is their spread.", "Tensors have x along a and y in the plane of a and b, and a Born tensor is that of the atom at its site's listed position, with a row for each direction of the field. An element's sites are numbered in the structure's order.", "The structure's stability wasn't tested in HSE06.", "The values leave out spin–orbit coupling.", "The remaining notes are on the crystal's structure and ground state.", "The gap in r²SCAN is typically 20 to 30% too narrow, by our tests."], "values": {"electronic_permittivity": 2.64, "refractive_index": 1.62, "principal_refractive_indices": [1.6, 1.632, 1.641], "birefringence": 0.04, "reflectance_below_the_gap": 0.057, "electronic_polarisability_Å3_per_formula_unit": 14.0, "electronic_permittivity_tensor": [[2.66, 0, 0], [0, 2.56, 0], [0, 0, 2.69]], "born_charges_e": [{"site": "Ca", "mean": 2.94, "tensor": [[3.14, 0, 0], [0, 2.74, 0], [0, 0, 2.95]]}, {"site": "Re", "mean": 3.6, "tensor": [[3.58, 0, 0], [0, 3.32, 0], [0, 0, 3.89]]}, {"site": "O1", "mean": -1.24, "tensor": [[-1.17, 0, 0], [0, -1.32, 0.01], [0, 0.29, -1.24]]}, {"site": "O2", "mean": -1.32, "tensor": [[-0.65, 0, 0], [0, -1.27, -0.85], [0, -1.11, -2.05]]}, {"site": "O3", "mean": -1.29, "tensor": [[-2.01, 1.0, 0], [0.81, -1.16, 0], [0, 0, -0.68]]}, {"site": "H", "mean": 0.58, "tensor": [[0.55, 0.29, -0.28], [0.22, 0.6, -0.18], [-0.31, -0.28, 0.6]]}, {"site": "Cl", "mean": -1.16, "tensor": [[-1.26, 0, 0], [0, -0.93, 0], [0, 0, -1.29]]}]}, "structure": {"cell": {"a": 7.033, "b": 14.19, "c": 6.653}, "sites": [["Ca", "4c", 0, 0.091, 0.25], ["Re", "4c", 0, 0.742, 0.25], ["O", "8e", 0.2024, 0, 0], ["O", "8f", 0, 0.1853, 0.5424], ["O", "8g", 0.1989, 0.6711, 0.25], ["H", "16h", 0.2101, 0.4556, 0.0658], ["Cl", "4c", 0, 0.3848, 0.25]], "relaxed_in": "r²SCAN", "starting_structure": "a measured one from the Crystallography Open Database"}, "ground_state": {"method": "r²SCAN", "program": "dft", "energy_above_hull_meV_per_atom": 0, "magnetic_order": "none"}, "run_times": {"this_property": ["HSE06 single point (26 atoms, 8 k-points): 14 s on 16 vCPUs (Intel Xeon).", "HSE06 DFPT permittivity and Born charges with their ground state (26 atoms, 8 k-points, further k-points of its own for the field's response): 79 s on 16 vCPUs (Intel Xeon).", "Together these used 25 vCPU-minutes."]}}